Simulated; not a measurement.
{"molecule": "SnF(NH2)", "what": "The cross section and rate for the ionisation of amidofluorotin by electrons, with its polarisability, in the gas", "formula": "H2FNSn", "ligands": {"NH2": "amido"}, "about": "Each species is calculated as one molecule in vacuum, in its lowest form found. Molecules are chosen to fill series, and some have never been made.", "series": ["The ions of MF(NH2), in the gas", "The ions of Sn(NH2)X, in the gas", "The ions of SnFX, in the gas", "The ions of SnFₙ(NH2), in the gas", "The ions of SnF₂₋ₙ(NH2)ₙ, in the gas", "The ions of SnF(NH2)ₙ, in the gas"], "method": {"structure": "The lowest form found of the neutral, a singlet, from starts that the learned potential OrbMol-v2 proposed. It was relaxed in ωB97X-D3(BJ), in PySCF.", "cross_section": "The binary-encounter-Bethe (BEB) model of Kim and Rudd (Phys. Rev. A 50, 3954), a formula with no fitted constant, on the binding and kinetic energies of Hartree–Fock orbitals from PySCF 2.15.1. Those are in def2-TZVP. The level with the largest share (99%) of the orbital that ωB97X-D3(BJ)'s ion lacks is moved to ωB97M-V's vertical ionisation energy, as is any that lies above that, and the others keep Hartree–Fock's energies, which are often too deep. The rates depend strongly on those levels, so they're rougher than the peak. It's the total over all the ions that a collision gives, but leaves out excitation followed by autoionisation. Orbitals of like energies are listed together. Atoms beyond Ne have that basis uncontracted, and SBKJC core potentials, after Huo and Kim (Chem. Phys. Lett. 319, 576). Ionisation from those cores is left out.", "on_G₀W₀'s_levels": "The same sum, on ωB97X-D3(BJ)'s orbitals in that basis, with their binding energies from PySCF's G₀W₀ (density-fitted, by analytic continuation), and with no level moved. Each estimates a band of the photoelectron spectrum, without spin–orbit coupling, though beyond about 20 eV a real band often breaks up into satellites. Levels that DFT puts deeper than 40 eV only keep DFT's energies, and are marked so. A level's make-up is Löwdin's, in the free atoms' orbitals.", "dipole_and_polarisability": "ωB97M-V without its VV10 term, in PySCF, with all electrons in x2c-TZVPPall and diffuse functions. The polarisability is the electronic part alone, from the dipole in small static fields."}, "checks_against_measurements": ["On 13 measured peak cross sections of main-group molecules (etchants, CO2 and halides of Si, Ga, Ge and Sn), BEB on Hartree–Fock's levels is off by a mean of 1.54 Å² (20.6%), and it misses the limits that were set beforehand (20% in values, 50% in their differences, and 85% of those with the right sign). Its mean signed error is -9.8%, and its largest is 3.71 Å². Its differences between related molecules are 38% off, and 10 of the 11 that are clearly not zero have the right sign. On those 13, BEB on G₀W₀'s levels is off by 22.7%, and misses the limits too. On 7 more (alcohols, oxides of nitrogen and C2H2), which are too few to judge, the two are off by 12.5% and 20.6%, or 16.1% and 19.5% with a rough value for SiMe4.", "The rates, and the cross sections away from the peak, aren't checked.", "On 240 measured photoelectron bands up to 20 eV, of 50 small closed-shell molecules with no metal (matched in order), G₀W₀ is off by a mean of 0.24 eV (1.6%) and at most 1.0 eV, which passes the limit of 3% that was set beforehand. On 58 measured first bands of closed shells, many with heavy atoms, G₀W₀ is off by a mean of 0.15 eV (1.3%) and at most 0.5 eV, which passes the limit of 3% that was set beforehand. Radicals' aren't checked.", "On 16 measured polarisabilities (of hydrides, halides, three metallocenes and OsO4), ωB97M-V is off by a mean of 0.31 Å³ (3.6%), which passes the limit of 6% that was set beforehand, as do its trends. It had no case like this one, so this counts as unchecked."], "vertical_ionisation_energy_eV": {"ωB97M-V": 9.86, "PBE0-D3(BJ)": 9.76, "r²SCAN-D4": 9.69, "B2GP-PLYP-D3(BJ)": 9.82, "CCSD(T)": 9.89}, "Hartree–Fock_orbitals_[binding_eV,kinetic_eV,electrons]": [[10.1, 21.5, 2], [10.9, 37.3, 2, "moved to the ionisation energy"], [14.9, 61.9, 2], [15.6, 76.2, 4], [17.5, 35.9, 2], [18.1, 46.1, 2], [30.2, 48.9, 2], [40.2, 104.1, 2], [422.8, 601.9, 2], [713.1, 1013.4, 2]], "BEB_cross_section_Å²": {"10 eV": 0.017, "12 eV": 0.585, "15 eV": 1.4, "20 eV": 2.91, "30 eV": 5.1, "50 eV": 6.87, "70 eV": 7.27, "100 eV": 7.12, "200 eV": 5.74, "500 eV": 3.43, "1000 eV": 2.1}, "its_peak": {"eV": 76, "Å²": 7.29}, "BEB_rate_coefficient_for_Maxwellian_electrons_m³_per_s": {"kT = 2 eV": {"value": 2.6e-16, "with_the_methods'_highest_and_lowest_ionisation_energies": [2.5e-16, 2.7e-16]}, "kT = 3 eV": {"value": 1.9e-15, "with_the_methods'_highest_and_lowest_ionisation_energies": [1.9e-15, 1.9e-15]}, "kT = 5 eV": {"value": 1.1e-14, "with_the_methods'_highest_and_lowest_ionisation_energies": [1.1e-14, 1.1e-14]}, "kT = 10 eV": {"value": 5.3e-14, "with_the_methods'_highest_and_lowest_ionisation_energies": [5.3e-14, 5.4e-14]}}, "on_G₀W₀'s_levels": {"G₀W₀_levels_[binding_eV,kinetic_eV,electrons,make-up]": [[10.0, 38.9, 2, "88% N 2p"], [10.1, 28.7, 2, "42% Sn 5s, 24% Sn 5p"], [13.3, 78.2, 4, "91% F 2p"], [13.9, 64.4, 2, "62% F 2p, 24% N 2p"], [16.5, 35.7, 4, "48% N 2p"], [26.2, 49.7, 2, "63% N 2s, 28% H 1s"], [34.3, 104.6, 2, "92% F 2s"], [391.6, 601.4, 2, "100% N 1s", "DFT's"], [671.6, 1012.9, 2, "100% F 1s", "DFT's"]], "BEB_cross_section_Å²": {"10 eV": 0.000111, "12 eV": 0.502, "15 eV": 1.4, "20 eV": 3.14, "30 eV": 5.51, "50 eV": 7.45, "70 eV": 7.9, "100 eV": 7.74, "200 eV": 6.25, "500 eV": 3.74, "1000 eV": 2.28}, "its_peak": {"eV": 76, "Å²": 7.91}, "BEB_rate_coefficient_for_Maxwellian_electrons_m³_per_s": {"kT = 2 eV": 2.4e-16, "kT = 3 eV": 1.9e-15, "kT = 5 eV": 1.2e-14, "kT = 10 eV": 5.7e-14}, "agreement": "Its first level, at 10.00 eV, is 1% above ωB97M-V's vertical ionisation energy without its spin–orbit shift. Its peak is 9% above that on Hartree–Fock's levels, and its rate at kT = 3 eV is 1% below theirs."}, "in_ωB97M-V": {"dipole_moment_D": 2.93, "mean_polarisability_Å³": 7.5}, "atoms_in_ωB97X-D3(BJ)_Å": "Sn 0.000 0.000 0.000; F 0.618 -1.773 -0.539; N 0.146 0.695 -1.868; H 0.458 0.110 -2.630; H -0.073 1.631 -2.173", "run_times": ["ωB97X-D3(BJ) relaxations of a neutral species, with its vibrations, and its single points in four functionals and with spin–orbit coupling, and its ions at that structure, its Hartree–Fock orbitals and its dipole in small fields, in PySCF (5 atoms): 261 s on 4 vCPUs (AMD EPYC).", "ωB97X-D3(BJ) single points of a neutral and its cation, with the neutral's Hartree–Fock orbitals and G0W0 levels, in PySCF (5 atoms): 38 s on 4 vCPUs (Intel Xeon)."]}